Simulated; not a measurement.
{"formula": "Tl3PS4", "space_group": "Pnma", "property": "relaxed structure and ground state", "method": {"name": "vdW-DF3-opt2", "program": "VASP 6.6.1", "in_general": "The crystal is relaxed with density functional theory in VASP, a plane-wave PAW code, using vdW-DF3-opt2, a nonlocal van der Waals functional, with spin. DFT starts from a learned potential's guess (PET-MAD or PET-OMat) where that lies near the starting structure, and from the starting structure too where the guess goes far. A few collinear magnetic orders are tried wherever a moment survives, and the relaxation keeps the starting symmetry unless such an order lowers it. All this is at 0 K, for perfectly ordered crystals, without zero-point energy, spin–orbit coupling or a Hubbard U. VASP gives the energies, forces and stresses, and our own optimiser moves the atoms and the cell, with the stress corrected for the finite cutoff.", "caveats": ["Spin–orbit coupling, which is left out, may narrow this gap. In our tests on 202 insulators with thallium, pooled over methods from PBE and r²SCAN to hybrids and G₀W₀, it took 0.15 eV off the gap in the median, and up to 1.0."]}, "values": {"volume_Å3_per_atom": 26.64, "density_g_per_cm3": 6.02, "formation_energy_eV_per_atom": -0.444, "band_gap_eV": 1.84, "least_direct_gap_eV": 1.84, "magnetic_order": "none"}, "structure": {"cell": {"a": 8.773, "b": 10.776, "c": 9.015}, "sites": [["Tl", "4c", 0.1188, 0.25, 0.1099], ["Tl", "8d", 0.0577, 0.548, 0.3037], ["P", "4c", 0.2228, 0.25, 0.5275], ["S", "4c", 0.0066, 0.25, 0.4369], ["S", "4c", 0.1989, 0.25, 0.7577], ["S", "8d", 0.1596, 0.5928, 0.9658]], "relaxed_in": "vdW-DF3-opt2", "starting_structure": "a measured one from the Crystallography Open Database", "before_relaxation": {"space_group": "Pnma", "cell": {"a": 8.733, "b": 10.849, "c": 8.959}, "sites": [["Tl", "4c", 0.1219, 0.25, 0.1115], ["Tl", "8d", 0.0551, 0.5488, 0.3029], ["P", "4c", 0.224, 0.25, 0.527], ["S", "4c", 0.011, 0.25, 0.438], ["S", "4c", 0.202, 0.25, 0.755], ["S", "8d", 0.16, 0.5964, 0.965]]}}, "measured": ["Measured at an unlisted temperature: a = 8.733 Å, b = 10.849 Å and c = 8.959 Å (Bulletin de la Societe Chimique de France, page 429, 1981; COD 1530880). The relaxed volume is 0.4% larger. In the measured cell, the relaxed fractional coordinates put every atom within 0.04 Å of its measured place."], "notes_on_the_results": {"notes": ["Relaxed Tl₃PS₄: space group Pnma, 32 atoms in the primitive cell, 26.64 Å³ per atom, 6.02 g/cm³", "Neighbours: Tl1 has 5 S at 3.05 to 3.43 Å and 2 Tl at 3.69 Å [2 more S at 3.93 Å]. Tl2 has 7 S at 3.08 to 3.46 Å and 1 Tl at 3.69 Å [1 more S at 4.09 Å]. P has 4 S (3 at 2.06 and 1 at 2.09 Å). S1 has 1 P at 2.06 Å and 6 Tl at 3.11 to 3.46 Å. S2 has 1 P at 2.09 Å and 5 Tl (2 at 3.08, 2 at 3.18 and 1 at 3.25 Å). S3 has 1 P at 2.06 Å and 4 Tl at 3.05 to 3.44 Å. The shortest Tl–P distance is 3.62 Å.", "Formation energy: −0.444 eV per atom, from hcp Tl (space group P6_3/mmc), black P (space group Cmce; measured enthalpies usually start from red P or else from white P, which lies higher) and orthorhombic S₈ (space group Fddd).", "Magnetism: no moments survive from a start with parallel spins.", "Band gap (vdW-DF3-opt2): 1.84 eV, direct, at a point near k = (0, 0, 0.17). The conduction bands are as low at a point near k = (0, 0.22, 0), to within 0.01 eV. Spin–orbit coupling, which is left out, may narrow this gap. In our tests on 202 insulators with thallium, pooled over methods from PBE and r²SCAN to hybrids and G₀W₀, it took 0.15 eV off the gap in the median, and up to 1.0. Here k is in the reciprocal axes of the conventional cell."]}, "run_times": {"this_calculation": ["The learned potential PET-MAD, first guess at the structure, which DFT may not use (32 atoms): 10 s on 4 vCPUs (Intel Xeon).", "VASP, vdW-DF3-opt2 single point (32 atoms, 8 k-points, spin-polarised, light settings): 5.4 min on 32 vCPUs (AMD EPYC).", "The learned potential PET-OMat, finite-difference Hessian to precondition DFT's relaxation, 2 runs (32 atoms): 10 s each on 4 vCPUs (Intel Xeon).", "VASP, vdW-DF3-opt2 relaxation, 2 runs (32 atoms): 9.9 min (8 k-points, 5 steps) and 13 min (36 k-points, 3 steps) on 32 vCPUs (AMD EPYC).", "VASP, vdW-DF3-opt2 single point with band energies (32 atoms, 3×3×3 k-mesh, bands at 73 k-points): 14 min on 32 vCPUs (AMD EPYC).", "Together these used 23 vCPU-hours."]}}